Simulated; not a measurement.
{"formula": "Ti2MnPd9", "space_group": "P4/mmm", "property": "plasma frequency and Fermi velocity", "method": {"name": "r²SCAN", "program": "The DFT code and BoltzTraP2 26.3.1", "known_error": "In our tests on 28 metals, its plasma frequencies missed the measured ones by 13% in the median and were mostly too high, most of all in the magnets Fe and FeSn, at 1.7 and 2.6 times the measured."}, "notes": ["BoltzTraP2 interpolated the bands from 5066 irreducible k-points. The sums over the Fermi surface are at 300 K, without spin–orbit coupling. The plasma frequency is Drude's, unscreened. All electrons are taken to have one mean free path λ, which isn't calculated. Correlations that make electrons heavier are left out.", "These are the figures of the magnetic order that is given, and can change much with that order.", "The remaining notes are on the crystal's structure and ground state.", "r²SCAN can give a metal moments that are too large, or that the real one lacks, and can choose the wrong order."], "values": {"plasma_frequency_eV": 3.57, "rms_fermi_velocity_1e5_m_per_s": 4.08, "resistivity_times_mean_free_path_1e-16_ohm_m2": 18.5, "lowest_plasma_frequency_eV": 2.61, "highest_plasma_frequency_eV": 3.96, "resistivity_times_mean_free_path_along_best_axis_1e-16_ohm_m2": 15.7, "resistivity_times_mean_free_path_along_worst_axis_1e-16_ohm_m2": 28.5, "spin_polarisation_of_current_percent": 12}, "structure": {"cell": {"a": 3.896, "c": 11.707}, "sites": [["Ti", "2g", 0, 0, 0.3291], ["Mn", "1a", 0, 0, 0], ["Pd", "1c", 0.5, 0.5, 0], ["Pd", "2e", 0, 0.5, 0.5], ["Pd", "2h", 0.5, 0.5, 0.3358], ["Pd", "4i", 0, 0.5, 0.1712]], "relaxed_in": "r²SCAN", "starting_structure": "a calculated one from the Alexandria database"}, "ground_state": {"method": "r²SCAN", "program": "dft", "energy_above_hull_meV_per_atom": 0, "magnetic_order": "ferromagnetic"}, "notes_on_the_results": {"notes": ["The plasma frequency is 3.96 eV in the ab plane and 2.61 along c, with a root mean square of 3.57.", "The resistivity times λ is 15.7 × 10⁻¹⁶ Ω m² in the ab plane and 28.5 along c, with a harmonic mean of 18.5.", "The mean plasma frequency is 2.67 eV for the majority spin and 2.37 eV for the minority spin, which add in squares. In these sums the two spins have 0.21 and 0.22 states per eV and atom, with root-mean-square velocities of 4.39 and 3.76 × 10⁵ m/s. With one relaxation time, the current's spin polarisation is 12%, in favour of the majority spin."]}, "run_times": {"this_property": ["r²SCAN single point with band energies, 29 runs (12 atoms, 648 k-points, spin-polarised): from 20 s (bands at 56 k-points) to 51 s (bands at 320 k-points) on 16 vCPUs (AMD EPYC), summing to 17 min.", "BoltzTraP2, band interpolation and Boltzmann transport, 5 runs (12 atoms): from 5 s (15 bands, 56 irreducible k-points) to 29 s (16 bands, 1,836 irreducible k-points) on 4 vCPUs (Intel Xeon), summing to 61 s.", "BoltzTraP2, band interpolation and Boltzmann transport (12 atoms, 16 bands, 5,066 irreducible k-points): 1.9 min on 32 vCPUs (Intel Xeon).", "Together these used 5.8 vCPU-hours."]}}